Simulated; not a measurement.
{"formula": "Mg2CdZnSe4", "space_group": "I-42m", "property": "point defect", "of": {"defect": "Zn vacancy"}, "method": {"name": "HSE06 supercell at one k-point, with the atoms held where r²SCAN+rVV10 left them after a search in PBEsol, and corrected for its size", "program": "VASP 6.6.1, with our DFT code for the band gap and the permittivities, and pydefect 0.10.1 for the correction", "known_error": "This sort of defect wasn't checked systematically, but donors' levels deeper than 0.1 eV were 0.3 eV from measured ones on average, and anion vacancies' 0.5 eV; it binds localised holes less deeply than our study in r²SCAN, by up to 2 eV in the widest gaps."}, "notes": ["Charges from +4 to −2 were calculated, in a supercell of 48 atoms whose images lie 11.0 Å apart. There, at one mean-value k-point, away from Γ, VASP relaxed 41 defect structures with PBEsol, and then, with r²SCAN+rVV10, the best at each charge that the defect held. A relaxation stops, often at its first step in the second functional, once it is predicted to gain under 4 meV more in the first or 8 meV in the second, and that gain is counted. One that runs out of steps may have up to 50 meV left. The size correction (after Kumagai and Oba) uses a static permittivity of 7.9 to 8.1 by axis.", "VASP then ran HSE06 on six of the defect's structures and on the perfect cell, with the atoms held. Those are the states that were stable in r²SCAN or might become so, and the hybrid hasn't tested any other charge. The valence-band top is the perfect cell's highest level, moved by r²SCAN's step from its k-point to the true top, and the gap of 2.7 eV is HSE06's by our DFT code.", "The remaining notes are on the crystal's structure and ground state.", "The gap in r²SCAN+rVV10 is typically 20 to 30% too narrow, by our tests."], "caution": "Some of these results are doubtful; see the notes after them.", "values": {"host_band_gap_eV": 2.71, "stable_charges": [2, 0, -1, -2], "further_charges_may_be_stable": true, "transition_levels": [{"charges": "+2/0", "above_valence_band_eV": 0.65, "below_conduction_band_eV": 2.06}, {"charges": "0/-1", "above_valence_band_eV": 1.17, "below_conduction_band_eV": 1.55}, {"charges": "-1/-2", "above_valence_band_eV": 1.21, "below_conduction_band_eV": 1.5}]}, "structure": {"cell": {"a": 5.918, "c": 11.706}, "sites": [["Mg", "4d", 0, 0.5, 0.25], ["Cd", "2a", 0, 0, 0], ["Zn", "2b", 0, 0, 0.5], ["Se", "8i", 0.2359, 0.2359, 0.3755]], "relaxed_in": "r²SCAN+rVV10", "starting_structure": "a calculated one from the Alexandria database"}, "ground_state": {"method": "r²SCAN+rVV10", "program": "our DFT code", "energy_above_hull_meV_per_atom": 20, "magnetic_order": "none"}, "notes_on_the_results": {"notes": ["As the Fermi level rises through the gap, the defect's charge goes from +2 to 0, then −1, then −2. (+2/0) lies 0.65 eV above the valence-band top and 2.06 eV below the conduction-band bottom. It takes more than one electron at once, and there the charge +1 lies at most 0.65 eV higher (which is what a free hole adds to the charge of 0), so the size of any negative U isn't known. (0/−1) lies 1.17 eV above the valence-band top and 1.55 eV below the conduction-band bottom. (−1/−2) lies 1.21 eV above the valence-band top and 1.50 eV below the conduction-band bottom.", "Counting from the valence-band top, the study from r²SCAN+rVV10's energies, in the same gap, has (+2/−1) unsettled at 0.56 eV; (−1/−2) at 1.55 eV. That study's energy at a charge of −1 isn't plain r²SCAN's, whose self-interaction tends to spread a carrier. The trapped hole's energy is taken from its orbital, as calculated in the same structure without that carrier.", "At a charge of −2, its 4 nearest Se (at first 2.45 Å away) move about 0.1 Å inwards. At a charge of −1, with one unpaired electron and 69% of the atoms' spin on two Se, its 4 nearest Se (at first 2.45 Å away) move about 0.05 Å inwards. At a charge of 0, its 4 nearest Se (at first 2.45 Å away) move by up to 0.5 Å inwards, and two Se have formed a bond of 2.42 Å. At a charge of +2, one Se atom nearby moves 3.1 Å, into the empty site, and then has 3 Se at 2.53 to 2.59 Å.", "With self-interaction taken out, the study in r²SCAN traps a hole 1.55 eV from the valence-band top, at a charge of −1. Methods can differ by half an eV or more on such a carrier, even on one structure.", "At a charge of 0 at least one starting structure didn't settle, or rearranged the whole cell, and is left out. At a charge of 0 or above, the vacancy's holes can bond the anions around it in many ways. So further starting structures brought those anions together, or moved one towards the empty site. The most promising new structures, if any, were also relaxed in r²SCAN+rVV10, and count where it finds them clearly lower. A still lower one isn't ruled out.", "At a charge of +2 it has in effect become Se on Zn's site beside a vacancy of Se. No barrier to that change was calculated, so a plain vacancy may persist, with other levels. Only the nearest neighbours are listed, so longer bonds may be left out.", "The charge −1 is stable by only 0.02 eV, which is within this method's error, so it may not be stable at all. HSE06 often makes so wide a gap too narrow, by a few tenths of an eV or, in the widest, by over 2 eV, so levels may lie further from one edge or both than is given, and one just inside the true gap may be missed."]}, "run_times": {"this_property": ["Our DFT code, r²SCAN single point, 2 runs (8 atoms): 6 s (75 k-points) and 11 s (200 k-points) on 4 vCPUs.", "Our DFT code, r²SCAN single point with band energies, 3 runs (8 atoms): from 5 s (75 k-points, bands at 3 k-points) to 17 s (75 k-points, bands at 49 k-points) on 4 vCPUs, summing to 30 s.", "Our DFT code, HSE06 single point (8 atoms, 75 k-points): 55 s on 16 vCPUs (AMD EPYC).", "Our DFT code, r²SCAN DFPT Γ-point phonons, permittivity and Born charges with their ground state (8 atoms, 75 k-points, further k-points of its own for the field's response): 23 s on 16 vCPUs (AMD EPYC).", "pydefect, finite-size charge corrections, 49 runs: 2 to 4 s each on 4 vCPUs (AMD EPYC), summing to 2.0 min.", "Its runs, timed or not, include those on the perfect crystal, and the semilocal search for the defect's structures."]}}